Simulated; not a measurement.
{"material": "AuGa₂ on O-terminated diamond(111)", "family": "contacts to diamond", "design": {"semiconductor": "diamond", "face": "(111)", "contact": "AuGa2", "termination": "O"}, "name": "AuGa₂ on O-terminated diamond(111)", "semiconductor": "diamond", "semiconductor_face": "(111)", "contact": "AuGa2", "contact_structure": "fluorite type", "contact_space_group": "Fm-3m", "spin": "none, so any magnetic order is left out", "terminating_element": "O", "segregated_element": null, "method": "Periodic cells of alternating semiconductor and contact, each with two interfaces and its own orientation of the contact, which takes the strain. The learned potential PET-MAD chose each cell's endings and arrangement. Our DFT code then relaxed all but the semiconductor's middle in r²SCAN (PAW, 480 eV). A barrier joins r²SCAN's Fermi level to the bulk's HSE06 band edges through the electrostatic potential in that middle, with spin–orbit coupling in the valence edge. It and the interface energy are means of the cell's two interfaces. The interface energy is against the bulk semiconductor and the strained contact, whose strain energy is the learned potential's, at the chemical potentials given, which are in the middle of any range that is left free, and against the pure element for any added atoms. That with no reservoir has each cell at the potentials that favour it least, of those that the two crystals allow. A relaxation has settled once its forces are under 0.12 eV/Å and the next step promises under 0.03 eV, or once they are under 0.35 eV/Å and two steps have gained under 0.03 eV.", "check_against_measurements": {"summary": "This method failed its comparison with measurements on such contacts. Against published hole barriers of 38 contacts on bare or terminated diamond, it was 0.62 eV off (root mean square), and 0.31 eV too high on average. The difference between two contacts or terminations was 0.66 eV off, which ties with the 0.67 eV of predicting none. Compounds and interface energies are unchecked. That comparison came before terminated faces were made to keep their order, and a rerun of most of those cases was no better. The calculated gap is 5.30 eV, against a measured 5.47 (as quoted by Baumann and Nemanich, Journal of Applied Physics 83, 2072, 1998). So these values are this method's, and aren't known to be a real contact's.", "properties": {}}, "notes": ["with one cell, the barrier is that of the arrangement found, and another search could give a different one", "the interface energy includes the added atoms' binding, against their own gas or crystal, so it can be negative", "every interface is clean and at 0 K; the search lets the outer 3 to 4 Å of each crystal mix, which for a reactive metal can take up most or all of the contact, as that may be only 11 Å thick", "the search is short and can miss the lowest arrangement, and the barriers have no image lowering or band bending", "the k-mesh is shifted to leave out the zone's centre, so states at a band's very edge aren't sampled; a negative barrier means that the Fermi level lies in the band, and its size is rough", "VASP supplied the band edges' small steps from the k-mesh to the true extrema, and the spin–orbit shift", "each face has one terminating atom for each of its outer atoms, and the search favoured arrangements that keep that layer on it under the contact"], "electron_barrier_eV": 4.21, "hole_barrier_eV": 1.09, "hse06_band_gap_eV": 5.3, "interface_energy_J_per_m2": -3.19, "interface_energy_with_no_reservoir_J_per_m2": -3.02, "values_are": "means over the cells", "cells_without_a_result": 0, "barrier_standard_error_eV": 0.52, "barrier_standard_error_is": "from the 0.52 eV by which such a contact's cells usually scatter", "chemical_potentials_against_the_elements_eV": {"C": 0.0, "Au": -0.34, "Ga": -0.17}, "cells": [{"contact_face": "(111)", "contact_strains_percent": [1.1, 1.1], "area_angstrom2": 32.9, "formula": "C120Au6Ga16O12", "electron_barrier_eV": 4.21, "hole_barrier_eV": 1.09, "interface_energy_J_per_m2": -3.19, "k_mesh": [6, 4, 1], "largest_force_eV_per_angstrom": 0.164, "relaxation_settled": true, "thickest_mixed_layer_angstrom": 0.0, "contact_atoms": 22, "contact_atoms_over_3.6_angstrom_from_the_semiconductors": 16, "structure_from_the_learned_potential": {"lattice_angstrom": [[0.0, 4.361, 0.0], [-7.553, 0.0, 0.0], [0.28, -1.431, 35.843]], "species": ["Au", "Au", "Ga", "Ga", "Ga", "Ga", "O", "O", "O", "O", "O", "O", "C", "C", "C", "C", "C", "C", "C", "C", "C", "C", "C", "C", "C", "C", "C", "C", "C", "C", "C", "C", "C", "C", "C", "C", "C", "C", "C", "C", "C", "C", "C", "C", "C", "C", "C", "C", "C", "C", "C", "C", "C", "C", "C", "C", "C", "C", "C", "C", "C", "C", "C", "C", "C", "C", "C", "C", "C", "C", "C", "C", "C", "C", "C", "C", "C", "C", "C", "C", "C", "C", "C", "C", "C", "C", "C", "C", "C", "C", "C", "C", "C", "C", "C", "C", "C", "C", "C", "C", "C", "C", "C", "C", "C", "C", "C", "C", "C", "C", "C", "C", "C", "C", "C", "C", "C", "C", "C", "C", "C", "C", "C", "C", "C", "C", "C", "C", "C", "C", "C", "C", "O", "O", "O", "O", "O", "O", "Ga", "Ga", "Ga", "Au", "Au", "Ga", "Ga", "Ga", "Ga", "Ga", "Au", "Au", "Ga", "Ga", "Ga", "Ga"], "cartesian_positions_angstrom": [[-5.125, 0.98, -15.096], [-1.08, 3.362, -15.469], [-2.541, 1.171, -15.489], [-6.369, 0.86, -12.959], [-1.256, 3.421, -13.019], [-3.677, 0.885, -12.981], [-5.017, 0.02, -11.944], [-0.023, 4.325, -11.932], [-6.297, 2.305, -11.912], [-1.252, 2.031, -11.91], [-3.773, 2.308, -11.917], [-2.493, 4.324, -11.938], [-6.295, 2.196, -10.548], [-5.031, 0.011, -10.544], [-3.772, 2.198, -10.554], [-7.558, 4.355, -10.522], [-1.257, 2.162, -10.542], [-2.509, 4.352, -10.528], [-6.294, 0.731, -10.026], [-3.772, 0.732, -10.028], [-7.555, 2.908, -10.009], [-5.031, 2.918, -10.013], [-1.259, 0.724, -10.002], [-2.511, 2.906, -10.01], [-6.299, 0.73, -8.482], [-3.772, 0.734, -8.483], [-5.037, 2.912, -8.481], [-7.552, 2.907, -8.476], [-1.256, 0.718, -8.472], [-2.517, 2.91, -8.478], [-5.037, 1.457, -7.964], [-0.003, 1.455, -7.957], [-2.51, 1.456, -7.957], [-3.778, 3.638, -7.96], [-6.295, 3.637, -7.958], [-1.258, 3.628, -7.953], [-5.034, 1.451, -6.423], [-2.52, 1.449, -6.417], [-7.55, 1.451, -6.419], [-3.777, 3.629, -6.42], [-6.294, 3.633, -6.42], [-1.26, 3.63, -6.418], [-3.777, 2.176, -5.905], [-2.52, 4.356, -5.904], [-5.035, -0.002, -5.908], [-6.291, 2.179, -5.908], [-1.259, 2.177, -5.907], [-0.0, -0.003, -5.905], [-2.517, 4.356, -4.364], [-3.778, 2.176, -4.366], [-5.035, 4.358, -4.367], [-6.296, 2.178, -4.367], [-1.256, 2.177, -4.366], [-7.551, -0.002, -4.365], [-3.776, 0.723, -3.852], [-5.036, 2.904, -3.853], [-1.258, 0.724, -3.85], [-2.518, 2.902, -3.853], [-6.292, 0.725, -3.851], [-7.552, 2.906, -3.85], [-3.777, 0.727, -2.313], [-5.036, 2.907, -2.313], [-1.259, 0.727, -2.313], [-2.518, 2.907, -2.313], [-6.294, 0.727, -2.313], [-7.553, 2.907, -2.313], [-2.518, 1.454, -1.799], [-3.777, 3.634, -1.799], [0.0, 1.454, -1.799], [-1.259, 3.634, -1.799], [-5.036, 1.454, -1.799], [-6.294, 3.634, -1.799], [-2.518, 1.454, -0.257], [-3.777, 3.634, -0.257], [0.0, 1.454, -0.257], [-1.259, 3.634, -0.257], [-5.036, 1.454, -0.257], [-6.294, 3.634, -0.257], [-1.259, 2.18, 0.257], [-2.518, 4.361, 0.257], [-6.294, 2.18, 0.257], [0.0, 4.361, 0.257], [-3.777, 2.18, 0.257], [-5.036, 4.361, 0.257], [-1.259, 2.18, 1.799], [-2.518, 4.361, 1.799], [-6.294, 2.18, 1.799], [0.0, 4.361, 1.799], [-3.777, 2.18, 1.799], [-5.036, 4.361, 1.799], [0.0, 2.907, 2.313], [-1.259, 0.727, 2.313], [-5.036, 2.907, 2.313], [-6.294, 0.727, 2.313], [-2.518, 2.907, 2.313], [-3.777, 0.727, 2.313], [0.002, 2.904, 3.854], [-1.26, 0.725, 3.852], [-5.035, 2.91, 3.85], [-6.293, 0.726, 3.853], [-2.515, 2.912, 3.849], [-3.776, 0.73, 3.85], [-2.516, 1.458, 4.363], [-3.775, 3.638, 4.361], [-7.554, 1.449, 4.369], [-5.036, 1.457, 4.362], [-6.295, 3.633, 4.367], [-1.255, 3.632, 4.368], [-2.516, 1.458, 5.902], [-3.774, 3.639, 5.895], [-5.039, 1.456, 5.897], [-1.258, 3.635, 5.909], [-6.297, 3.634, 5.907], [-0.002, 1.448, 5.914], [-3.778, 2.187, 6.403], [-2.517, 0.004, 6.417], [-5.034, 4.364, 6.411], [-1.259, 2.18, 6.432], [-6.297, 2.179, 6.428], [-7.555, 4.353, 6.436], [-3.777, 2.191, 7.926], [-2.518, 0.005, 7.95], [-5.035, 0.006, 7.938], [-1.258, 2.179, 7.98], [-7.555, 4.354, 7.972], [-6.297, 2.176, 7.971], [-2.522, 2.917, 8.468], [-5.031, 2.916, 8.445], [-3.776, 0.753, 8.459], [-7.557, 2.899, 8.505], [-1.262, 0.717, 8.512], [-6.292, 0.71, 8.495], [-2.529, 2.944, 9.877], [-3.78, 0.903, 9.818], [-1.265, 0.617, 9.881], [-6.287, 0.588, 9.857], [-5.005, 2.952, 9.847], [-0.008, 2.878, 9.916], [-1.363, 2.029, 10.994], [-3.781, 3.867, 10.906], [-6.18, 2.038, 10.895], [-2.237, 1.878, 13.511], [-7.058, 1.9, 13.142], [-3.692, -0.307, 13.286], [-4.802, 1.871, 14.312], [-0.653, -0.285, 14.153], [-1.968, 1.899, 16.145], [-5.633, -0.29, 15.947], [-0.587, -0.283, 16.807], [-4.525, 1.896, 16.951], [-3.115, -0.302, 17.8], [0.454, 1.901, 17.878], [0.425, -0.247, 19.673], [-4.473, 1.732, 19.481]]}, "structure_relaxed_in_r2scan": {"lattice_angstrom": [[0.0, 4.361, 0.0], [-7.553, 0.0, 0.0], [-0.077, -1.538, 36.021]], "species": ["Au", "Au", "Ga", "Ga", "Ga", "Ga", "O", "O", "O", "O", "O", "O", "C", "C", "C", "C", "C", "C", "C", "C", "C", "C", "C", "C", "C", "C", "C", "C", "C", "C", "C", "C", "C", "C", "C", "C", "C", "C", "C", "C", "C", "C", "C", "C", "C", "C", "C", "C", "C", "C", "C", "C", "C", "C", "C", "C", "C", "C", "C", "C", "C", "C", "C", "C", "C", "C", "C", "C", "C", "C", "C", "C", "C", "C", "C", "C", "C", "C", "C", "C", "C", "C", "C", "C", "C", "C", "C", "C", "C", "C", "C", "C", "C", "C", "C", "C", "C", "C", "C", "C", "C", "C", "C", "C", "C", "C", "C", "C", "C", "C", "C", "C", "C", "C", "C", "C", "C", "C", "C", "C", "C", "C", "C", "C", "C", "C", "C", "C", "C", "C", "C", "C", "O", "O", "O", "O", "O", "O", "Ga", "Ga", "Ga", "Au", "Au", "Ga", "Ga", "Ga", "Ga", "Ga", "Au", "Au", "Ga", "Ga", "Ga", "Ga"], "cartesian_positions_angstrom": [[-5.073, 1.034, -15.105], [-0.934, 3.385, -15.442], [-2.458, 1.192, -15.567], [-6.378, 0.854, -13.008], [-1.274, 3.429, -13.014], [-3.695, 0.883, -13.003], [-5.03, 0.023, -11.95], [-0.02, 4.327, -11.943], [-6.295, 2.295, -11.924], [-1.257, 2.029, -11.914], [-3.771, 2.31, -11.925], [-2.503, 4.336, -11.943], [-6.295, 2.191, -10.567], [-5.032, 0.007, -10.553], [-3.773, 2.194, -10.566], [-7.554, 4.352, -10.535], [-1.258, 2.16, -10.552], [-2.516, 4.354, -10.533], [-6.293, 0.73, -10.033], [-3.775, 0.733, -10.031], [-7.555, 2.906, -10.016], [-5.034, 2.915, -10.023], [-1.258, 0.722, -10.01], [-2.515, 2.907, -10.016], [-6.297, 0.731, -8.488], [-3.772, 0.73, -8.487], [-5.038, 2.91, -8.487], [-7.553, 2.907, -8.482], [-1.26, 0.721, -8.477], [-2.516, 2.911, -8.481], [-5.034, 1.454, -7.973], [-0.003, 1.454, -7.966], [-2.516, 1.457, -7.965], [-3.779, 3.636, -7.969], [-6.295, 3.638, -7.967], [-1.257, 3.632, -7.96], [-5.035, 1.453, -6.429], [-2.519, 1.453, -6.424], [-7.552, 1.453, -6.425], [-3.777, 3.635, -6.427], [-6.295, 3.634, -6.426], [-1.26, 3.632, -6.422], [-3.778, 2.181, -5.911], [-2.518, 4.36, -5.908], [-5.036, -0.0, -5.912], [-6.293, 2.18, -5.911], [-1.259, 2.178, -5.91], [-0.0, -0.001, -5.91], [-2.516, 4.36, -4.367], [-3.777, 2.178, -4.369], [-5.037, 4.36, -4.37], [-6.294, 2.18, -4.368], [-1.26, 2.18, -4.369], [-7.553, -0.003, -4.369], [-3.777, 0.724, -3.855], [-5.034, 2.907, -3.854], [-1.257, 0.727, -3.854], [-2.519, 2.906, -3.854], [-6.295, 0.726, -3.854], [-7.553, 2.905, -3.853], [-3.777, 0.727, -2.313], [-5.036, 2.907, -2.313], [-1.259, 0.727, -2.313], [-2.518, 2.907, -2.313], [-6.294, 0.727, -2.313], [-7.553, 2.907, -2.313], [-2.518, 1.454, -1.799], [-3.777, 3.634, -1.799], [0.0, 1.454, -1.799], [-1.259, 3.634, -1.799], [-5.036, 1.454, -1.799], [-6.294, 3.634, -1.799], [-2.518, 1.454, -0.257], [-3.777, 3.634, -0.257], [0.0, 1.454, -0.257], [-1.259, 3.634, -0.257], [-5.036, 1.454, -0.257], [-6.294, 3.634, -0.257], [-1.259, 2.18, 0.257], [-2.518, 4.361, 0.257], [-6.294, 2.18, 0.257], [0.0, 4.361, 0.257], [-3.777, 2.18, 0.257], [-5.036, 4.361, 0.257], [-1.259, 2.18, 1.799], [-2.518, 4.361, 1.799], [-6.294, 2.18, 1.799], [0.0, 4.361, 1.799], [-3.777, 2.18, 1.799], [-5.036, 4.361, 1.799], [0.0, 2.907, 2.313], [-1.259, 0.727, 2.313], [-5.036, 2.907, 2.313], [-6.294, 0.727, 2.313], [-2.518, 2.907, 2.313], [-3.777, 0.727, 2.313], [-0.001, 2.906, 3.856], [-1.254, 0.725, 3.855], [-5.034, 2.907, 3.854], [-6.296, 0.723, 3.856], [-2.516, 2.905, 3.852], [-3.776, 0.729, 3.852], [-2.512, 1.451, 4.367], [-3.773, 3.637, 4.365], [-7.551, 1.453, 4.374], [-5.038, 1.453, 4.368], [-6.295, 3.63, 4.371], [-1.259, 3.632, 4.37], [-2.514, 1.452, 5.909], [-3.774, 3.637, 5.901], [-5.033, 1.453, 5.908], [-1.254, 3.63, 5.914], [-6.296, 3.63, 5.913], [0.001, 1.453, 5.92], [-3.772, 2.187, 6.415], [-2.513, -0.002, 6.425], [-5.035, 4.36, 6.42], [-1.258, 2.177, 6.437], [-6.292, 2.176, 6.433], [-7.552, 4.356, 6.437], [-3.772, 2.186, 7.94], [-2.516, 0.001, 7.958], [-5.03, 0.002, 7.948], [-1.256, 2.176, 7.986], [-7.552, 4.351, 7.981], [-6.293, 2.176, 7.98], [-2.516, 2.916, 8.476], [-5.026, 2.917, 8.461], [-3.773, 0.752, 8.48], [-7.553, 2.895, 8.523], [-1.258, 0.717, 8.523], [-6.288, 0.713, 8.51], [-2.526, 2.935, 9.877], [-3.778, 0.891, 9.834], [-1.258, 0.608, 9.885], [-6.291, 0.597, 9.867], [-5.002, 2.949, 9.86], [-0.005, 2.866, 9.941], [-1.377, 2.016, 11.009], [-3.767, 3.856, 10.929], [-6.157, 2.039, 10.924], [-2.034, 1.859, 13.503], [-6.856, 1.849, 13.207], [-3.571, -0.338, 13.308], [-4.586, 1.837, 14.333], [-0.581, -0.3, 14.284], [-1.971, 1.847, 16.153], [-5.641, -0.336, 15.681], [-0.614, -0.347, 16.9], [-4.566, 1.851, 16.974], [-3.151, -0.316, 17.818], [0.394, 1.84, 17.969], [0.146, -0.327, 19.608], [-4.959, 1.67, 19.527]]}}], "notes_on_the_results": {"notes": ["the search could add or remove atoms at the chemical potentials given, as if from a reservoir, and the interface energy includes what that gained; had the two crystals been their only source, with pure elements left over, the same cells would give −3.02 J/m², or less if those elements reacted in turn"]}, "run_times": ["structure search with the learned potential PET-MAD (154 atoms): 1,302 s on 16 vCPUs (AMD EPYC).", "r²SCAN relaxation in our DFT code (154 atoms): 173 s on 16 vCPUs (AMD EPYC).", "r²SCAN single point in our DFT code (154 atoms): 392 s on 16 vCPUs (Intel Xeon)."]}